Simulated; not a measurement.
{"formula": "Na3SbSe3", "space_group": "P2_13", "property": "electric field gradients and quadrupole couplings", "method": {"name": "r²SCAN+rVV10", "program": "dft", "known_error": "In our tests on 74 crystals, 83 quadrupole couplings of various elements lay typically 10% from the measured ones, and within 25% four times in five, though small ones can be far off."}, "notes": ["The gradients are for atoms at rest. Vzz is the tensor's principal value of largest size. A coupling is the size of eQVzz/h, for the isotope's tabulated quadrupole moment Q (Stone, IAEA, INDC(NDS)-0833, 2021). A site's number counts its element's sites in the structure's order.", "Spin–orbit coupling is left out, which can move the gradients at and beside Sb. In our tests it moved some heavy elements' by next to nothing, and Bi's in Bi₂Se₃ by over half.", "The remaining notes are on the crystal's structure and ground state.", "The gap in r²SCAN+rVV10 is typically 20 to 30% too narrow, by our tests."], "structure": {"cell": {"a": 8.923}, "sites": [["Na", "4a", 0.0822, 0.0822, 0.0822], ["Na", "4a", 0.3137, 0.3137, 0.3137], ["Na", "4a", 0.8231, 0.8231, 0.8231], ["Sb", "4a", 0.5364, 0.5364, 0.5364], ["Se", "12b", 0.0015, 0.7396, 0.1138]], "relaxed_in": "r²SCAN+rVV10", "starting_structure": "a calculated one from the Materials Project"}, "values": {"sites": {"Na1": {"Vzz_1e21_V_per_m2": -0.27, "asymmetry": 0.0, "isotope": "23Na", "quadrupole_coupling_size_MHz": 0.686, "highest_NQR_line_MHz": 0.343}, "Na2": {"Vzz_1e21_V_per_m2": -0.042, "asymmetry": 0.0, "isotope": "23Na", "quadrupole_coupling_size_MHz": 0.106, "highest_NQR_line_MHz": 0.053}, "Na3": {"Vzz_1e21_V_per_m2": -0.22, "asymmetry": 0.0, "isotope": "23Na", "quadrupole_coupling_size_MHz": 0.556, "highest_NQR_line_MHz": 0.278}, "Sb": {"Vzz_1e21_V_per_m2": -19.8, "asymmetry": 0.0, "Vzz_axis": "along ⟨111⟩", "isotope": "121Sb", "quadrupole_coupling_size_MHz": 260, "highest_NQR_line_MHz": 77.9}, "Se": {"Vzz_1e21_V_per_m2": 30.4, "asymmetry": 0.12}}}, "ground_state": {"method": "r²SCAN+rVV10", "program": "dft", "energy_above_hull_meV_per_atom": 0, "magnetic_order": "none"}, "notes_on_the_results": {"notes": ["Among the atoms of Sb, Vzz lies along 4 different directions.", "By Löwdin's projections, Sb's p orbital along the axis of Vzz holds 1.06 electrons, and the two across it 0.81 each on average. These counts move charge from anions to cations, so they compare only between sites with like neighbours, and to about 0.03 electron. In our tests such counts followed large changes of a gradient, but not always those of about 10%."]}, "run_times": {"this_property": ["r²SCAN+rVV10 single point with electric field gradients (28 atoms, 54 k-points): 20 s on 16 vCPUs (AMD EPYC).", "r²SCAN+rVV10 single point (28 atoms, 54 k-points): 26 s on 16 vCPUs (AMD EPYC).", "Together these used 12 vCPU-minutes."]}}